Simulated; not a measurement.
{"formula": "Ag2CdSiSe3S", "space_group": "Cm", "property": "doping limits", "method": {"name": "r²SCAN+rVV10 supercells of the charged native defects, at one k-point, corrected for their size, and set against HSE06's band edges", "program": "VASP 6.6.1, with our DFT code for the band edges and the permittivity, and pydefect 0.10.1 for the correction", "known_error": "Where two crystals' limits differed by 0.75 eV or more, the one with the lower value had reached the higher measured carrier density in 26 of 26 p-type pairs, mostly against three oxides, and 36 of 47 n-type ones, and in wide gaps the limits can be too hopeful by 0.7 eV or more."}, "notes": ["A limit is the Fermi level at which the first of these native defects costs nothing, and says nothing of whether a dopant dissolves or is shallow.", "The remaining notes are on the crystal's structure and ground state.", "r²SCAN+rVV10 puts Cu's and Ag's filled d levels too high, so such a compound's gap is typically 0.6 to 1.1 eV too narrow, and can close."], "values": {"host_band_gap_eV": 1.52, "p_type_limit_above_valence_band_eV": 0.17, "n_type_limit_below_conduction_band_eV": 0.61, "growth_for_these_limits": "the best for each doping"}, "structure": {"cell": {"a": 8.05, "b": 8.149, "c": 7.134, "beta": 123.69}, "sites": [["Ag", "4b", 0, 0.2303, 0], ["Cd", "2a", 0.5122, 0, 0.4839], ["Si", "2a", 1.0114, 0, 0.4836], ["Se", "2a", 0.6703, 0, 0.2408], ["Se", "4b", 0.1157, 0.2221, 0.7178], ["S", "2a", 0.1257, 0, 0.2758]], "relaxed_in": "r²SCAN+rVV10", "starting_structure": "a calculated one from the Open Quantum Materials Database"}, "ground_state": {"method": "r²SCAN+rVV10", "program": "our DFT code", "energy_above_hull_meV_per_atom": 43, "magnetic_order": "none"}, "notes_on_the_results": {"notes": ["The limits are from vacancies of Ag, Cd, Si, Se and S; the vacancy of a whole SiSe₃S ion; interstitial Ag, Cd, Si, Se and S; the antisites S on Ag, S on Cd, S on Si, Se on Ag, Se on Cd, Se on Si, Ag on S, Ag on Se, Cd on S, Cd on Se, Cd on Ag, Si on Ag, Si on Cd, Ag on Cd, Cd on Si, Si on S and Si on Se. Net charges are in brackets, with any spin. With its electrons paired, each is taken at its usual charges, or, if it has none, at growing charges of both signs, up to one that is too great for it, and beyond 4 only as far as its ions' full charges lead. Unpaired electrons are tried where one of those states has a level for them. A listed state needn't be the defect's stable one anywhere in the gap, and at a high charge may include carriers that the host traps beside it. No molecular ion was calculated as an interstitial. The supercell has 48 atoms, and its images lie 10.8 Å apart. There, at one mean-value k-point, away from Γ, VASP relaxed 123 defect structures with PBEsol, and then, with r²SCAN+rVV10, each defect's best at each charge that it held. A relaxation stops, often at its first step in the second functional, once it is predicted to gain under 4 meV more in the first or 8 meV in the second, and that gain is counted. One that runs out of steps may have up to 50 meV left. The size correction (after Kumagai and Oba) uses a static permittivity of 8.9 to 10.6 by axis.", "Aligned by the mean electrostatic potential, HSE06's valence-band top lies 0.39 eV below r²SCAN+rVV10's, and its conduction-band bottom 0.25 eV above r²SCAN+rVV10's, whose gap is 0.88 eV with the supercell's settings. The chemical potentials are bounded by the crystal's competing phases, calculated in our DFT code with r²SCAN+rVV10 at 0 K. Any lower form of its own formula is ignored. These energies put the crystal 43 meV per atom above its competing phases of other formulas, so it is taken as level with them, which narrows the chemical potentials' range or fixes them.", "p-type limit: 0.17 eV, counted from the valence-band top into the gap. With the Fermi level there, Cd on Ag (+) costs nothing. By HSE06's edges that is too near the edge to tell whether p-type doping is hindered. This is with chemical potentials, counted from the elements at 0 K, of −0.24 eV for Ag, −1.49 eV for Cd, −1.49 eV for Si, −0.01 eV for Se and −0.39 eV for S, in equilibrium with solid SiS₂ from the Materials Project, solid Ag₈SiSe₆ from Alexandria, solid Cd₄SiSe₆ from the Materials Project, solid AgSe₂ (structure by analogy) and solid SiSe₂ (structure by analogy). The limit depends on how stable solid Ag₈SiSe₆, solid AgSe₂ and solid SiSe₂ really are, for which only a predicted structure was used.", "In that growth, with the Fermi level at the valence-band top, the formation energies, in the order in which the donors would pin it, are −0.17 eV for Cd on Ag (+), 1.45 eV for Si on Ag (3+), 0.97 eV for Si on Cd (2+), 0.57 eV for interstitial Ag (+), 1.38 eV for interstitial Cd (2+), 0.87 eV for Se on Ag (+), 1.74 eV for the S vacancy (2+), 1.80 eV for the Se vacancy (2+), 2.06 eV for Si on Ag (2+, spin 1/2), 3.22 eV for Ag on S (3+), 3.49 eV for Ag on Se (3+), 2.38 eV for Ag on Se (2+, spin 1/2), 2.52 eV for S on Si (2+), 2.58 eV for interstitial Si (2+), 2.73 eV for Cd on S (2+), 1.41 eV for S on Ag (+), 2.90 eV for Cd on Se (2+), 1.63 eV for Si on Cd (+, spin 1/2), 2.24 eV for Ag on S (+), 2.26 eV for Ag on Se (+), 2.33 eV for the Se vacancy (+, spin 1/2), 2.36 eV for the S vacancy (+, spin 1/2), 2.39 eV for interstitial Cd (+, spin 1/2), 2.40 eV for S on Si (+, spin 1/2), 3.22 eV for Cd on S (+, spin 1/2) and 3.29 eV for Cd on Se (+, spin 1/2). Where a defect costs more at a greater charge, by these energies it never takes that charge with the Fermi level in the gap. For the SiSe₃S vacancy (4+) and interstitial Si (+) there is only a rough estimate from PBEsol, by which each would pin the Fermi level later. Cd on Ag (+) has 1 S at 2.55 Å and 3 Se at 2.64 Å, where Ag had 1 S at 2.49 Å and 3 Se at 2.62 to 2.65 Å.", "n-type limit: 0.61 eV, counted from the conduction-band bottom into the gap. With the Fermi level there, the Ag vacancy (−) costs nothing. This is with chemical potentials, counted from the elements at 0 K, of 0.00 eV for Ag, −1.01 eV for Cd, −0.82 eV for Si, −0.44 eV for Se and −0.72 eV for S, in equilibrium with elemental Ag, solid SiS₂ from the Materials Project, solid Ag₈SiSe₆ from Alexandria, solid Cd₄SiSe₆ from the Materials Project and solid CdSe from the Materials Project.", "In that growth, with the Fermi level at the conduction-band bottom, the formation energies, in the order in which the acceptors would pin it, are −0.61 eV for the Ag vacancy (−), −0.56 eV for Ag on Cd (−), −0.48 eV for the Cd vacancy (2−), 0.31 eV for Cd on Si (2−), 2.50 eV for the Si vacancy (4−), 1.27 eV for the S vacancy (2−), 1.34 eV for the Se vacancy (2−), 2.08 eV for the Si vacancy (3−, spin 1/2), 2.09 eV for interstitial S (2−), 2.28 eV for interstitial Se (2−), 2.36 eV for Ag on Se (2−, spin 1/2), 1.20 eV for the S vacancy (−, spin 1/2), 1.31 eV for Cd on Si (−, spin 1/2), 1.36 eV for the Se vacancy (−, spin 1/2), 2.88 eV for Si on Se (2−), 2.92 eV for Si on S (2−), 3.00 eV for Cd on Se (2−), 1.66 eV for Ag on Se (−), 1.71 eV for Ag on S (−), 2.20 eV for interstitial S (−, spin 1/2), 2.28 eV for interstitial Se (−, spin 1/2), 2.44 eV for Si on S (−, spin 1/2), 2.66 eV for Si on Se (−, spin 1/2), 2.85 eV for Cd on Se (−, spin 1/2) and 2.99 eV for Cd on S (−, spin 1/2). Where a defect costs more at a greater charge, by these energies it never takes that charge with the Fermi level in the gap. For a lower form of interstitial S (2−), a lower form of interstitial Se (2−), Ag on S (3−), Ag on Se (3−), Cd on S (2−), Cd on S (4−) and Cd on Se (4−) there is only a rough estimate from PBEsol, by which each would pin the Fermi level later. Around the Ag vacancy (−), its nearest S (at first 2.49 Å away) moves about 0.2 Å inwards, and its 3 nearest Se (at first 2.62 to 2.65 Å away) move about 0.25 Å inwards.", "Interstitial Si (4+), interstitial Si (3+), S on Ag (3+), S on Ag (2+), S on Cd (4+), S on Cd (2+), S on Cd (3+), S on Cd (+), Se on Ag (3+), Se on Ag (2+), Se on Cd (4+), Se on Cd (2+), Se on Cd (3+), Se on Cd (+), Se on Si (2+), Se on Si (+), Ag on S (2+), Cd on S (4+), Cd on S (3+), Cd on Se (4+) and Cd on Se (3+) are left out, since each doesn't hold that charge here, and takes electrons from the valence band or from distant atoms. Whether a defect holds a charge was tested only in PBEsol or r²SCAN, so a state that is left out might be held with the Fermi level between r²SCAN's band edge and HSE06's. The p-type limit lies beyond r²SCAN's own band edge, so such a state could pin the Fermi level sooner. A hole or an electron in a wide orbital that is made of a band's own states is taken to move with that band's edge from r²SCAN to HSE06. The formation energies above include that change, which is 0.78 eV for Ag on S (3+), 0.78 eV for Ag on Se (3+) and 0.39 eV for Cd on Si (−, spin 1/2)."]}, "run_times": {"this_property": ["Our DFT code, r²SCAN single point, 2 runs (8 atoms): 14 s (60 k-points) and 16 s (200 k-points) on 4 vCPUs.", "Our DFT code, r²SCAN single point with band energies, 3 runs (8 atoms): from 15 s (128 k-points, bands at 10 k-points) to 46 s (128 k-points, bands at 173 k-points) on 4 vCPUs, summing to 81 s.", "Our DFT code, HSE06 single point with band energies (8 atoms, 75 k-points, bands at 2 k-points): 1.7 min on 16 vCPUs (AMD EPYC).", "Our DFT code, r²SCAN DFPT Γ-point phonons, permittivity and Born charges with their ground state (8 atoms, 128 k-points, 432-point k-mesh for the density and further k-points of its own for the field's response): 2.0 min on 16 vCPUs (AMD EPYC).", "pydefect, finite-size charge corrections, 177 runs: 2 to 4 s each on 4 vCPUs (AMD EPYC), summing to 7.8 min.", "Its runs, timed or not, include those on the perfect crystal, and any on an element, but not those behind its hull of competing phases."]}}